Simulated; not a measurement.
{"material": "amorphous In₆₂Sn₃₈ oxide", "nominal_atomic_percent": {"In": 23.05, "O": 62.83, "Sn": 14.13}, "how_its_cells_were_made": "The learned potential PET-MAD-S 1.6 cooled 6 melts of about 100 atoms (starting temperature 3500 to 4000 K) at 78 to 240 K/ps, with its pressure corrected to DFT's, to 45% of their starting temperature, and then to 300 K in a few ps. VASP, in r²SCAN+rVV10 without spin, then relaxed each glass's atoms and volume at 0 K. Springs kept the hot anions from pairing. So fast a quench leaves more disorder than a real glass has, and the composition may really crystallise or unmix.", "cell": "Number 6 of 6. One cell's values scatter about the glass's.", "atoms_in_the_cell": {"In": 24, "O": 64, "Sn": 14}, "structure": {"method": "A learned potential's quench, last relaxed in r²SCAN+rVV10 by our DFT code.", "cubic_cell_side_angstrom": 11.097, "positions_angstrom": {"In": [[10.39, 7.86, 4.83], [8.02, 10.05, 4.58], [1.75, 6.54, 3.27], [0.33, 2.47, 8.94], [6.8, 6.1, 3.95], [2.4, 8.22, 11.05], [5.72, 0.77, 3.58], [5.66, 2.71, 0.9], [2.39, 10.89, 9.14], [0.42, 1.59, 3.56], [1.87, 5.3, 9.36], [1.17, 4.54, 6.23], [8.53, 8.77, 7.58], [9.77, 11.07, 9.55], [7.58, 2.8, 9.48], [9.09, 5.31, 7.49], [7.58, 8.83, 10.62], [6.06, 3.82, 6.45], [0.67, 3.82, 1.25], [6.19, 6.05, 8.88], [3.27, 3.67, 3.49], [4.39, 5.9, 1.15], [5.11, 11.01, 10.49], [5.01, 8.86, 2.27]], "O": [[3.17, 7.64, 1.82], [5.74, 9.24, 0.33], [8.96, 10.37, 0.43], [3.61, 10.21, 3.13], [9.39, 1.94, 10.28], [7.64, 7.54, 8.98], [5.31, 5.14, 5.04], [10.73, 3.49, 2.99], [1.97, 6.33, 7.4], [10.12, 7.18, 7.15], [10.84, 6.44, 2.47], [7.03, 1.77, 2.37], [7.14, 5.55, 6.99], [7.66, 3.35, 0.51], [1.29, 9.18, 6.42], [2.76, 5.42, 4.9], [9.91, 0.95, 2.16], [1.62, 0.2, 4.9], [1.18, 8.36, 3.95], [9.62, 9.6, 5.89], [7.47, 2.62, 7.41], [7.97, 10.2, 9.01], [4.82, 4.11, 2.12], [5.49, 3.46, 9.92], [3.6, 1.41, 9.86], [8.13, 4.86, 9.42], [6.41, 9.96, 3.32], [0.64, 0.65, 9.96], [2.19, 3.58, 8.06], [4.56, 2.25, 6.96], [1.71, 0.88, 7.41], [10.66, 9.64, 8.28], [2.26, 4.95, 2.09], [3.25, 6.31, 10.5], [4.64, 0.93, 1.44], [6.89, 9.14, 6.23], [9.98, 1.18, 7.6], [2.18, 8.82, 9.07], [10.76, 4.1, 7.68], [1.29, 3.63, 10.45], [9.47, 9.15, 3.28], [0.32, 8.7, 0.66], [10.27, 0.99, 5.08], [8.64, 7.3, 0.54], [8.67, 6.63, 4.66], [8.91, 3.86, 5.33], [4.0, 10.64, 5.86], [3.03, 10.25, 0.12], [0.42, 6.81, 9.79], [4.56, 10.31, 8.58], [1.03, 10.81, 2.41], [0.1, 5.77, 4.89], [8.04, 5.1, 2.54], [3.96, 8.1, 5.41], [7.39, 0.89, 5.12], [4.23, 1.97, 4.29], [2.03, 2.19, 2.2], [10.09, 4.96, 0.38], [6.16, 5.98, 11.02], [4.89, 7.41, 7.73], [1.81, 2.87, 5.08], [5.61, 6.95, 2.6], [6.79, 1.13, 10.7], [4.59, 4.83, 7.78]], "Sn": [[3.05, 1.39, 5.88], [8.02, 5.3, 0.43], [3.94, 6.26, 6.35], [8.39, 1.4, 0.97], [8.8, 1.98, 6.03], [2.76, 0.35, 1.71], [2.59, 9.5, 4.78], [10.41, 10.07, 1.82], [10.57, 6.89, 0.53], [0.09, 10.89, 6.53], [5.06, 9.28, 6.97], [0.73, 7.96, 8.01], [9.68, 5.02, 3.74], [3.99, 2.98, 8.72]]}}, "density": {"method": "The volume that VASP's r²SCAN+rVV10 gave after the learned potential's quench.", "known_error": "It was 4% from the measured density (root mean square) in 45 oxide glasses and dense films.", "g_per_cm3": 6.61}, "thermal_conductivity": {"method": "Calculated by the harmonic theory of Allen and Feldman, in r²SCAN+rVV10 without spin, by our plane-wave PAW DFT code. That relaxed the cell's atoms again at its volume, to 0.003 eV/Å, and found its force constants by perturbation theory, at 500 eV and Γ. They were interpolated to 4×4×4 wavevectors, with the long-ranged forces of the Born charges. A mode's diffusivity sums its couplings to the others by the heat flux, and we gave that sum's delta function a Gaussian's standard deviation of 0.99 meV, which is four spacings of the lower half of the modes. The modes have Bose–Einstein statistics, and the structure is frozen at every temperature. Anharmonicity, the long free paths of sound waves, any electrons' heat and a film's interfaces are left out.", "known_error": "It usually reads low, and it failed its check on films. For about 55 bulk oxide glasses at room temperature, it gave a median 0.8 of the measured value, and 0.65 to 1.1 for eight in ten. About a quarter of those were measured as diffusivities, which we multiplied by our own heat capacities. For 19 oxide and nitride films the median was 0.8 too, but that range was 0.5 to 1.6, and it predicted the changes between one laboratory's films no better than assuming none. In–Zn and In–Ga–Zn oxides read 0.45 to 0.75, and no oxide of Hf or Zr could be checked. Other temperatures are nearly unchecked, and the cold values can be much lower still, as Si₃N₄'s was at 100 K.", "at_300_k_w_per_m_k": 0.76, "along_x_y_and_z_at_300_k_w_per_m_k": [0.737, 0.801, 0.742], "by_temperature_w_per_m_k": {"100 K": 0.427, "150 K": 0.56, "200 K": 0.652, "250 K": 0.716, "300 K": 0.76, "400 K": 0.814, "500 K": 0.843, "600 K": 0.86}}, "dielectric_response": {"method": "Perturbation theory in r²SCAN+rVV10 by our DFT code, on a shifted 2×2×2 mesh, with the ions' part from the harmonic modes at Γ. One soft mode can dominate that part in a cell.", "known_error": "These weren't themselves checked against measurements. In 356 oxide cells both constants were a median 2% above those of a method in VASP, whose static constant erred by about 25% against measured oxides. That one was 1.6 to 1.8 times too high for five of nine films with much La or Zr, and only 0.4 to 0.6 of the four highest measured constants, those of Nb₂O₅, SrTa₂O₆, LaLuO₃ and a bismuth borate.", "electronic_dielectric_constant": 4.35, "static_dielectric_constant": 15.0, "mean_born_charges_e": {"In": 3.28, "O": -2.11, "Sn": 4.02}}, "notes_on_the_results": {"remarks": ["1 of the 6 melts showed Bragg peaks at first, and ended amorphous only when cooled again, faster."]}, "run_times": ["r²SCAN+rVV10 relaxation, perturbation theory with a field and Allen–Feldman sums in our DFT code (102 atoms): 783 s on 16 vCPUs (AMD EPYC)."]}